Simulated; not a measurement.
{"formula": "Zr2O(PO4)2", "space_group": "Cmce", "property": "surface energy and band edges", "of": {"face": "(0 0 1)", "termination": "O, with P at 1.48 Å beneath it as cut"}, "method": {"name": "r²SCAN on a slab, with HSE06 for the band edges that are marked so", "program": "dft", "known_error": "In our tests on ten faces, ionisation energies were on average 0.4 eV off in HSE06 and 0.8 in r²SCAN, and up to 1.1 and 1.7 too low (MgO), and seven faces' affinities 0.3 and 0.4 eV off on average, and up to 0.9 and 1.2; the surface energy is untested."}, "notes": ["The band edges are the crystal's own, and leave out the face's states in the gap.", "The cut isn't flat, but goes round some atoms.", "The cut breaks 6.9 Zr–O (2.07 Å) bonds per nm², for the two new faces together.", "The slab is bare and stoichiometric. A learned potential (PET-OMat) chose its cut and starting positions, from which r²SCAN relaxed it, with its middle held. A reconstruction may have been missed.", "The remaining notes are on the crystal's structure and ground state.", "The gap in r²SCAN is typically 20 to 30% too narrow, by our tests."], "values": {"surface_energy_J_per_m2": 1.18, "ionisation_energy_eV": 10.19, "electron_affinity_eV": 5.31, "ionisation_energy_hse06_eV": 11.05, "electron_affinity_hse06_eV": 5.02, "gap_at_face_eV": 3.77, "filled_surface_states_above_valence_top_eV": 1.1, "tensile_surface_stress_averaged_over_directions_N_per_m": 1.8, "outer_atoms_move_out_from_slab_middle_A": {"O": 0.02}}, "structure": {"cell": {"a": 6.666, "b": 8.704, "c": 11.925}, "sites": [["Zr", "8f", 0, 0.2057, 0.0627], ["P", "8f", 0, 0.1068, 0.3533], ["O", "4a", 0, 0, 0], ["O", "8f", 0, 0.0632, 0.6228], ["O", "8f", 0, 0.1383, 0.229], ["O", "16g", 0.1754, 0.1904, 0.415]], "relaxed_in": "r²SCAN", "starting_structure": "a measured one from the Crystallography Open Database", "slab": {"atoms": 52, "thickness_A": 23.8, "surface_cell": {"a": 5.48, "b": 5.48, "gamma": 105.1}}}, "ground_state": {"method": "r²SCAN", "program": "dft", "energy_above_hull_meV_per_atom": 0, "magnetic_order": "none"}, "run_times": {"this_property": ["The learned potential PET-OMat, first guess at the structure, which DFT may not use (26 atoms): 23 s on 4 vCPUs (AMD EPYC).", "The learned potential PET-OMat, screening and relaxations of candidate slabs, 4 runs: from 2.8 min (at most 128 atoms, 1 face) to 20 min (at most 128 atoms, 12 faces) on 16 vCPUs (AMD EPYC), summing to 35 min.", "r²SCAN relaxation in a fixed cell, 6 runs (cell with vacuum): from 13 s (26 atoms, 9 k-points, 7 steps) to 95 s (156 atoms, 4 k-points, 7 steps) on 16 vCPUs (AMD EPYC), summing to 5.9 min.", "r²SCAN single point, 7 runs (cell with vacuum): from 20 s (104 atoms, 2 k-points) to 2.5 min (156 atoms, 9 k-points) on 16 vCPUs, summing to 8.6 min.", "r²SCAN single point, 5 runs (26 atoms): from 17 s (48 k-points) to 38 s (72 k-points) on 4 vCPUs (AMD EPYC), summing to 2.2 min.", "r²SCAN single point with band energies, 3 runs (cell with vacuum): from 41 s (52 atoms, 16 k-points, bands at 24 k-points) to 4.6 min (156 atoms, 9 k-points, bands at 15 k-points) on 16 vCPUs (AMD EPYC), summing to 7.9 min.", "r²SCAN single point with band energies, 2 runs (26 atoms, bands at 1 k-point): 10 s (18 k-points) and 10 s (32 k-points) on 4 vCPUs (AMD EPYC).", "HSE06 single point with band energies (26 atoms, 18 k-points, bands at 4 k-points): 29 s on 16 vCPUs (AMD EPYC).", "HSE06 single point (104 atoms, 4 k-points, cell with vacuum): 33 min on 32 vCPUs (AMD EPYC).", "HSE06 single point, 2 runs (cell with vacuum): 1.8 min (26 atoms, 9 k-points) and 36 min (104 atoms, 2 k-points) on 16 vCPUs (AMD EPYC).", "Together these used 44 vCPU-hours.", "These runs were for 3 cuts of its faces together."]}}